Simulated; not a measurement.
{"formula": "PbTi2O5", "space_group": "Pmmn", "property": "electric field gradients and quadrupole couplings", "method": {"name": "r²SCAN", "program": "dft", "known_error": "In our tests on 74 crystals, 83 quadrupole couplings of various elements lay typically 10% from the measured ones, and within 25% four times in five, though small ones can be far off."}, "notes": ["The gradients are for atoms at rest. Vzz is the tensor's principal value of largest size. A coupling is the size of eQVzz/h, for the isotope's tabulated quadrupole moment Q (Stone, IAEA, INDC(NDS)-0833, 2021). A site's number counts its element's sites in the structure's order.", "Spin–orbit coupling is left out, which can move the gradients at and beside Pb. In our tests it moved some heavy elements' by next to nothing, and Bi's in Bi₂Se₃ by over half.", "We haven't compared a gradient at Pb with measurement, so the known error doesn't cover it.", "The remaining notes are on the crystal's structure and ground state.", "The gap in r²SCAN is typically 20 to 30% too narrow, by our tests."], "caution": "Some of these results are doubtful; see the notes after them.", "structure": {"origin_choice": 2, "cell": {"a": 3.744, "b": 11.586, "c": 5.072}, "sites": [["Pb", "2a", 0.25, 0.25, 0.1214], ["Ti", "4e", 0.25, 0.5954, 0.3965], ["O", "2b", 0.25, 0.75, 0.5317], ["O", "4e", 0.25, 0.0744, 0.4881], ["O", "4e", 0.25, 0.6158, 0.0638]], "relaxed_in": "r²SCAN", "starting_structure": "a calculated one, made by putting other elements into a structure from the Materials Project or the Crystallography Open Database and relaxing it with the learned potential PET-OMat"}, "values": {"sites": {"Pb": {"Vzz_1e21_V_per_m2": -13.1, "asymmetry": 0.02}, "Ti": {"Vzz_1e21_V_per_m2": -1.87, "asymmetry": 0.27, "Vzz_axis": "at 55° to its shortest bond (to O)", "isotope": "49Ti", "quadrupole_coupling_size_MHz": 11.2, "highest_NQR_line_MHz": 2.37}, "O1": {"Vzz_1e21_V_per_m2": -1.28, "asymmetry": 0.61, "isotope": "17O", "quadrupole_coupling_size_MHz": 0.794, "highest_NQR_line_MHz": 0.224}, "O2": {"Vzz_1e21_V_per_m2": -1.64, "asymmetry": 0.95, "isotope": "17O", "quadrupole_coupling_size_MHz": 1.01, "highest_NQR_line_MHz": 0.27}, "O3": {"Vzz_1e21_V_per_m2": 1.57, "asymmetry": 0.88, "isotope": "17O", "quadrupole_coupling_size_MHz": 0.969, "highest_NQR_line_MHz": 0.261}}}, "ground_state": {"method": "r²SCAN", "program": "dft", "energy_above_hull_meV_per_atom": 39, "magnetic_order": "none"}, "notes_on_the_results": {"notes": ["Where the asymmetry is near 1, Vzz's sign and axis say little."]}, "run_times": {"this_property": ["r²SCAN single point with electric field gradients (16 atoms, 160 k-points): 15 s on 4 vCPUs (AMD EPYC)."]}}